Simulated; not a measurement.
{"material": "amorphous Ge₂₃Si₅Te₆₂Se₁₀", "nominal_atomic_percent": {"Ge": 23.0, "Se": 10.0, "Si": 5.0, "Te": 62.0}, "how_its_cells_were_made": "A learned potential (a NEP) cooled 6 melts of about 100 atoms (starting temperature 1200 K) at 0.7 K/ps, under 0.3 GPa, and another, PET-MAD, annealed them. VASP, in r²SCAN+rVV10 without spin, then relaxed each glass's atoms and volume at 0 K. The melts were cooled under a load, which was chosen to bring six trial glasses near their measured densities. So fast a quench leaves more disorder than a real glass has, and the composition may really crystallise or unmix.", "cell": "Number 1 of 6. One cell's values scatter about the glass's.", "atoms_in_the_cell": {"Ge": 23, "Se": 10, "Si": 5, "Te": 62}, "structure": {"method": "A learned potential's quench, last relaxed in r²SCAN+rVV10 by our DFT code.", "cubic_cell_side_angstrom": 15.096, "positions_angstrom": {"Ge": [[6.27, 15.08, 12.1], [11.68, 14.96, 6.23], [12.67, 7.56, 4.75], [3.88, 3.3, 1.62], [5.26, 11.38, 3.25], [12.1, 9.4, 12.86], [10.46, 5.33, 13.09], [9.63, 8.97, 9.71], [13.74, 12.57, 14.13], [14.59, 1.64, 6.36], [12.07, 3.62, 9.99], [1.07, 6.1, 1.56], [9.7, 7.26, 6.65], [14.26, 9.14, 3.68], [14.64, 11.36, 1.04], [2.09, 13.2, 0.01], [7.2, 4.45, 3.56], [8.95, 13.0, 7.5], [4.48, 4.94, 14.96], [3.11, 0.46, 7.17], [2.11, 9.0, 8.81], [8.35, 13.25, 4.4], [0.56, 10.63, 11.21]], "Se": [[13.22, 5.25, 4.26], [13.08, 9.68, 1.69], [5.19, 14.81, 6.23], [2.97, 1.94, 9.06], [0.09, 3.86, 7.16], [4.26, 4.56, 6.47], [8.02, 4.04, 5.8], [11.83, 9.43, 10.5], [6.38, 3.59, 9.11], [9.87, 9.64, 7.46]], "Si": [[9.14, 14.14, 11.12], [13.27, 4.93, 6.54], [6.44, 4.86, 7.19], [4.16, 3.84, 8.64], [4.13, 12.78, 6.47]], "Te": [[9.74, 4.59, 2.76], [7.16, 8.51, 13.02], [4.08, 12.37, 13.58], [9.07, 0.77, 3.89], [10.83, 7.71, 14.35], [10.7, 12.91, 9.63], [5.69, 11.06, 7.43], [3.57, 8.77, 6.66], [10.93, 12.54, 5.59], [11.31, 11.67, 13.9], [9.13, 0.59, 0.93], [3.27, 5.53, 10.33], [7.3, 15.09, 9.71], [14.44, 13.18, 2.95], [14.16, 2.29, 10.84], [14.56, 11.33, 5.06], [9.73, 2.86, 10.86], [7.76, 13.16, 13.06], [13.57, 15.02, 15.04], [15.06, 13.06, 11.93], [3.36, 1.26, 0.07], [7.46, 9.94, 10.67], [11.58, 14.46, 1.75], [1.62, 8.21, 3.24], [12.05, 6.06, 10.93], [0.3, 4.2, 12.36], [10.49, 0.81, 12.45], [5.77, 6.53, 3.15], [13.69, 6.46, 0.55], [8.89, 12.13, 1.89], [1.78, 4.04, 2.98], [2.21, 13.28, 8.04], [10.4, 8.41, 4.03], [1.42, 7.07, 5.85], [9.9, 3.28, 0.4], [3.11, 9.98, 11.02], [1.7, 1.05, 5.11], [5.93, 2.29, 2.89], [9.33, 6.35, 9.43], [1.05, 6.61, 9.06], [3.01, 11.91, 4.36], [6.95, 7.24, 7.79], [11.38, 3.55, 7.46], [5.15, 9.69, 1.26], [2.52, 6.56, 14.51], [12.82, 1.45, 4.46], [9.29, 0.65, 6.94], [7.68, 5.83, 12.51], [6.94, 10.23, 4.93], [3.77, 14.46, 11.84], [12.84, 7.3, 7.37], [6.79, 6.07, 0.34], [3.33, 14.51, 2.19], [13.71, 3.94, 14.6], [7.88, 9.51, 2.0], [6.92, 2.24, 13.32], [6.12, 13.57, 2.05], [1.98, 10.6, 0.76], [15.0, 10.42, 8.7], [13.55, 15.02, 8.08], [4.49, 3.46, 12.76], [14.68, 8.92, 12.94]]}}, "density": {"method": "The volume that VASP's r²SCAN+rVV10 gave after the learned potential's quench.", "known_error": "It was about 4% under the measured density in 32 chalcogenide glasses and films.", "g_per_cm3": 5.07}, "thermal_conductivity": {"method": "Calculated by the harmonic theory of Allen and Feldman, in r²SCAN+rVV10 without spin, by our plane-wave PAW DFT code. That relaxed the cell's atoms again at its volume, to 0.003 eV/Å, and found its force constants by perturbation theory, at 300 eV and Γ. They were interpolated to 4×4×4 wavevectors, with the long-ranged forces of the Born charges. A mode's diffusivity sums its couplings to the others by the heat flux, and we gave that sum's delta function a Gaussian's standard deviation of 0.3 meV, which is four spacings of the lower half of the modes. The modes have Bose–Einstein statistics, and the structure is frozen at every temperature. Anharmonicity, the long free paths of sound waves, any electrons' heat and a film's interfaces are left out.", "known_error": "It usually reads low, and it failed its check on changes. For about 35 chalcogenide glasses and films at room temperature, it gave a median of about 0.75 of the measured value, and 0.6 to 1.15 for eight in ten. Most bulk selenides read about 0.7, as did Ge₂Sb₂Te₅, the best-measured film, while one laboratory's films and two Te-rich glasses mostly read high. It followed the changes among bulk Ge–Ga–Se glasses, but among like tellurides it did worse than assuming none. Other temperatures are unchecked, and many such glasses soften or crystallise below 600 K.", "at_300_k_w_per_m_k": 0.119, "along_x_y_and_z_at_300_k_w_per_m_k": [0.115, 0.122, 0.12], "by_temperature_w_per_m_k": {"100 K": 0.113, "150 K": 0.116, "200 K": 0.118, "250 K": 0.119, "300 K": 0.119, "400 K": 0.12, "500 K": 0.12, "600 K": 0.12}}, "dielectric_response": {"method": "Perturbation theory in r²SCAN+rVV10 by our DFT code, on one shifted k-point, with the ions' part from the harmonic modes at Γ. One soft mode can dominate that part in a cell.", "known_error": "These weren't checked against measurements, and defect levels in a quenched cell's gap can inflate them. In 99 chalcogenide cells the electronic constant was a median 6% above that of a method in VASP, and the static one 9%. In this cell, the program warned that the k-points may be too few for this response.", "electronic_dielectric_constant": 11.9, "static_dielectric_constant": 18.9, "mean_born_charges_e": {"Ge": 2.12, "Se": -1.62, "Si": 2.34, "Te": -0.71}}, "run_times": ["r²SCAN+rVV10 relaxation, perturbation theory with a field and Allen–Feldman sums in our DFT code (100 atoms): 3,002 s on 16 vCPUs (AMD EPYC)."]}